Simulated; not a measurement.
{"formula": "Zr2Te", "space_group": "C2/m", "property": "surface energy and work function", "of": {"face": "(0 0 1)", "termination": "Zr, with Te at 0.19 Å beneath it as cut"}, "method": {"name": "r²SCAN+rVV10 on a slab", "program": "dft", "known_error": "In our r²SCAN tests, work functions were 0.2 eV too low on average and up to 0.7 (37 faces of 16 crystals), and five elements' mean surface energies within 21% of measurement; compounds' are untested."}, "notes": ["The surface stress is rough: in our test on one face of a metal, it went from 0.8 to 1.9 N/m with the mesh and the thickness.", "The cut breaks 6.8 Zr–Te (2.91 Å) and 6.8 Zr–Zr (3.38 Å) bonds per nm², for the two new faces together.", "The slab is bare and stoichiometric. A learned potential (PET-OMat) chose its cut and starting positions, from which r²SCAN+rVV10 relaxed it. A reconstruction may have been missed, and no other thickness was tried.", "The values leave out spin–orbit coupling."], "caution": "The crystal's structure or ground state is in some doubt; see the notes after the results.", "structure": {"cell": {"a": 15.36, "b": 3.83, "c": 10.133, "beta": 90.16}, "sites": [["Zr", "4i", 0.0798, 0, 0.4092], ["Zr", "4i", 0.2122, 0, 0.1245], ["Zr", "4i", 0.2652, 0, 0.6146], ["Zr", "4i", 0.4021, 0, 0.3555], ["Te", "4i", 0.1444, 0, 0.8564], ["Te", "4i", 0.4268, 0, 0.8114]], "relaxed_in": "r²SCAN+rVV10", "starting_structure": "a calculated one from the Alexandria database", "slab": {"atoms": 24, "thickness_A": 20.3, "surface_cell": {"a": 3.83, "b": 7.92, "gamma": 104.0}}}, "values": {"surface_energy_J_per_m2": 0.76, "work_function_eV": 3.52, "tensile_surface_stress_averaged_over_directions_N_per_m": 0.1, "outer_atoms_move_out_from_slab_middle_A": {"Zr": -0.29}}, "ground_state": {"method": "r²SCAN+rVV10", "program": "dft", "energy_above_hull_meV_per_atom": 48, "magnetic_order": "none"}, "notes_on_the_results": {"notes": ["The remaining notes are on the crystal's structure and ground state.", "The crystal lies 48 meV per atom above another structure of this formula, one built by analogy with a form of Zr₂Se, in space group Pnnm.", "Another structure of this formula, one from the Materials Project in space group Pnma, lies 46 meV per atom below the crystal."]}, "run_times": {"this_property": ["The learned potential PET-OMat, first guess at the structure, which DFT may not use (12 atoms): 7 s on 4 vCPUs (Intel Xeon).", "The learned potential PET-OMat, screening and relaxations of candidate slabs, 3 runs (at most 112 atoms): from 30 s (1 face) to 3.2 min (15 faces) on 16 vCPUs, summing to 4.4 min.", "r²SCAN+rVV10 relaxation in a fixed cell, 3 runs (24 atoms, cell with vacuum): from 43 s (30 k-points, 9 steps) to 65 s (40 k-points, 5 steps) on 16 vCPUs, summing to 2.8 min.", "r²SCAN+rVV10 single point, 6 runs: from 30 s (12 atoms, 810 k-points) to 1.7 min (12 atoms, 735 k-points) on 16 vCPUs, summing to 6.4 min.", "Together these used 3.6 vCPU-hours.", "These runs were for 3 cuts of its faces together."]}}